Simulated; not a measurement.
{"formula": "Sr2Zn2Sb2O", "space_group": "P6_3/mmc", "property": "electric field gradients and quadrupole couplings", "method": {"name": "r²SCAN", "program": "dft", "known_error": "In our tests on 74 crystals, 83 quadrupole couplings of various elements lay typically 10% from the measured ones, and within 25% four times in five, though small ones can be far off."}, "notes": ["The gradients are for atoms at rest. Vzz is the tensor's principal value of largest size. A coupling is the size of eQVzz/h, for the isotope's tabulated quadrupole moment Q (Stone, IAEA, INDC(NDS)-0833, 2021). A site's number counts its element's sites in the structure's order.", "Spin–orbit coupling is left out, which can move the gradients at and beside Sb. In our tests it moved some heavy elements' by next to nothing, and Bi's in Bi₂Se₃ by over half.", "The remaining notes are on the crystal's structure and ground state.", "The gap of an oxide of Zn, Cd, In or tetravalent Sn in r²SCAN is often half the real one.", "With spin–orbit coupling a gap in r²SCAN is usually too narrow, so it needn't be nearer the real one than the gap without."], "values": {"sites": {"Sr1": {"Vzz_1e21_V_per_m2": 0.54, "asymmetry": 0.0, "isotope": "87Sr", "quadrupole_coupling_size_MHz": 3.98, "highest_NQR_line_MHz": 0.663}, "Sr2": {"Vzz_1e21_V_per_m2": 9.32, "asymmetry": 0.0, "isotope": "87Sr", "quadrupole_coupling_size_MHz": 68.7, "highest_NQR_line_MHz": 11.5}, "Zn": {"Vzz_1e21_V_per_m2": -0.96, "asymmetry": 0.0, "isotope": "67Zn", "quadrupole_coupling_size_MHz": 2.82, "highest_NQR_line_MHz": 0.846}, "Sb": {"Vzz_1e21_V_per_m2": -13.7, "asymmetry": 0.0, "Vzz_axis": "along c", "isotope": "121Sb", "quadrupole_coupling_size_MHz": 180, "highest_NQR_line_MHz": 54.0}, "O": {"Vzz_1e21_V_per_m2": 8.77, "asymmetry": 0.0, "isotope": "17O", "quadrupole_coupling_size_MHz": 5.43, "highest_NQR_line_MHz": 1.63}}}, "structure": {"cell": {"a": 4.458, "c": 19.675}, "sites": [["Sr", "2a", 0, 0, 0], ["Sr", "2b", 0, 0, 0.25], ["Zn", "4f", "1/3", "2/3", 0.1478], ["Sb", "4f", "1/3", "2/3", 0.6098], ["O", "2c", "1/3", "2/3", 0.25]], "relaxed_in": "r²SCAN", "starting_structure": "a guess, made by putting other elements into another crystal's structure, and relaxing or resizing it with learned potentials"}, "ground_state": {"method": "r²SCAN", "program": "dft", "energy_above_hull_meV_per_atom": 0, "magnetic_order": "none"}, "notes_on_the_results": {"notes": ["By Löwdin's projections, Sb's p orbital along the axis of Vzz holds 1.48 electrons, and the two across it 1.41 each on average. These counts move charge from anions to cations, so they compare only between sites with like neighbours, and to about 0.03 electron. In our tests an imbalance of under 0.2 electron followed the gradient poorly."]}, "run_times": {"this_property": ["r²SCAN single point with electric field gradients (14 atoms, 162 k-points): 16 s on 4 vCPUs (AMD EPYC).", "r²SCAN single point (14 atoms, 162 k-points): 24 s on 4 vCPUs (AMD EPYC).", "Together these used 2.7 vCPU-minutes."]}}